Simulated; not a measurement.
{"formula": "C19H24Cl2N2O9", "space_group": "P1", "property": "band gap under pressure", "method": {"name": "r²SCAN+rVV10, from cells of slightly less and more volume with the shape and atoms relaxed, at 0 K", "program": "dft", "known_error": "In our tests of r²SCAN on nine mostly stiff crystals without moments, the gap's dE/d ln V was on average 1.0 eV from the measured one and its dE/dP 7 meV per GPa, though a soft crystal's error per GPa can be many times that."}, "notes": ["Its molecules, chains or layers are only weakly bound to one another, so the modulus, and any slope per GPa, is rough.", "The remaining notes are on the crystal's structure and ground state.", "In a crystal of molecules, the gap in r²SCAN+rVV10 was typically 35 to 45% narrower than by G₀W₀ in our tests."], "caution": "Some of these results are doubtful; see the notes after them.", "values": {"gap_slope_with_pressure_meV_per_GPa": -9.0, "gap_slope_with_log_volume_eV": 0.12, "least_direct_gap_slope_with_log_volume_eV": -0.16, "hydrostatic_bulk_modulus_GPa": 13.3}, "structure": {"cell": {"a": 6.326, "b": 7.658, "c": 11.16, "alpha": 88.3, "beta": 76.46, "gamma": 83.81}, "sites": [["C", "1a", 0, 0, 0], ["C", "1a", -0.0044, 0.1447, 0.9224], ["C", "1a", 0.0781, 0.0919, 0.4878], ["C", "1a", 0.2319, 0.9988, 0.4057], ["C", "1a", 0.3636, 0.6786, 0.3595], ["C", "1a", 0.3694, 0.8409, 0.4375], ["C", "1a", 0.4469, 0.7851, 0.8259], ["C", "1a", 0.446, 0.9384, 0.7531], ["C", "1a", 0.581, 0.7599, 0.9066], ["C", "1a", 0.5825, 0.0641, 0.7591], ["C", "1a", 0.611, 0.8739, 0.4214], ["C", "1a", 0.6658, 0.7793, 0.2034], ["C", "1a", 0.7132, 0.9183, 0.2871], ["C", "1a", 0.7227, 0.8861, 0.9169], ["C", "1a", 0.7225, 0.0373, 0.84], ["C", "1a", 0.7375, 0.5602, 0.3665], ["C", "1a", 0.7351, 0.7062, 0.4583], ["C", "1a", 0.8567, 0.7245, 0.0933], ["C", "1a", 0.863, 0.872, 0.9996], ["H", "1a", -0.0116, 0.2099, 0.4617], ["H", "1a", 0.038, 0.0533, 0.5842], ["H", "1a", 0.112, 0.9898, 0.0601], ["H", "1a", 0.0967, 0.2505, 0.9202], ["H", "1a", 0.1455, 0.6013, 0.083], ["H", "1a", 0.2652, 0.0402, 0.3096], ["H", "1a", 0.2572, 0.7044, 0.2955], ["H", "1a", 0.3133, 0.5663, 0.4173], ["H", "1a", 0.3058, 0.8068, 0.5338], ["H", "1a", 0.34, 0.6864, 0.8191], ["H", "1a", 0.3351, 0.9574, 0.692], ["H", "1a", 0.5251, 0.8272, 0.166], ["H", "1a", 0.58, 0.6403, 0.9608], ["H", "1a", 0.5829, 0.5226, 0.2261], ["H", "1a", 0.5822, 0.1835, 0.7042], ["H", "1a", 0.6209, 0.982, 0.4809], ["H", "1a", 0.6485, 0.0477, 0.2605], ["H", "1a", 0.6583, 0.6666, 0.5517], ["H", "1a", 0.6717, 0.4431, 0.412], ["H", "1a", 0.8249, 0.6045, 0.0528], ["H", "1a", 0.8594, 0.2689, 0.7904], ["H", "1a", 0.8892, 0.919, 0.2758], ["H", "1a", 0.8985, 0.5238, 0.3077], ["H", "1a", 0.9016, 0.7305, 0.4586], ["O", "1a", 0.0064, 0.7233, 0.6738], ["O", "1a", 0.0538, 0.6955, 0.1328], ["O", "1a", 0.0437, 0.5206, 0.8342], ["O", "1a", 0.2583, 0.3579, 0.2326], ["O", "1a", 0.2685, 0.4742, 0.6333], ["O", "1a", 0.3137, 0.4037, 0.0166], ["O", "1a", 0.4064, 0.1224, 0.0943], ["O", "1a", 0.6169, 0.3553, 0.1088], ["O", "1a", 0.8897, 0.439, 0.6733], ["N", "1a", 0.5893, 0.6244, 0.2832], ["N", "1a", 0.8601, 0.1602, 0.8473], ["Cl", "1a", 0.0538, 0.5406, 0.7031], ["Cl", "1a", 0.3967, 0.3083, 0.1138]], "relaxed_in": "r²SCAN+rVV10", "starting_structure": "a measured one from the Crystallography Open Database"}, "ground_state": {"method": "r²SCAN+rVV10", "program": "dft", "energy_above_hull_meV_per_atom": 503, "band_gap_eV": 3.01, "magnetic_order": "none"}, "notes_on_the_results": {"notes": ["With 2% less and more volume (steps of 0.02 in ln V), and the shape and atoms relaxed, the pressure changes by +0.29 and −0.24 GPa, which is a bulk modulus of 13.3 GPa. Each 1% of volume changes a by 0.61%, b by 0.12% and c by 0.26%, and the angles too.", "The r²SCAN+rVV10 gap changes by −2 meV when squeezed and by +2 meV when stretched, so dE/d ln V is 0.12 eV and dE/dP is −9.0 meV per GPa.", "The least direct gap changes by +3 meV when squeezed and by −3 meV when stretched, so its dE/d ln V is −0.16 eV and its dE/dP is 12.0 meV per GPa.", "A slope of under 1 eV in the volume is within the method's error, so even its sign is unsure.", "The remaining notes are on the crystal's structure and ground state.", "Its volume ends 7% smaller than in the measured structure from which it began. The calculation leaves out thermal and zero-point expansion."]}, "run_times": {"this_property": ["r²SCAN+rVV10 relaxation in a fixed cell, 9 runs (56 atoms, 84 k-points): from 43 s (1 step) to 6.5 min (11 steps) on 16 vCPUs, summing to 19 min.", "r²SCAN+rVV10 single point with band energies, 3 runs (56 atoms, 24 k-points, bands at 42 k-points): 15 to 20 s each on 16 vCPUs (AMD EPYC), summing to 52 s.", "Together these used 5.2 vCPU-hours."]}}